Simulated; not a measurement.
{"subject": "Segregation of Cu in place of Mo to the (211) twin boundary of MoSi2 (C11b)", "series": ["Guests in place of Mo at the (211) twin boundary of MoSi2 (C11b), in which the guest changes", "Cu in place of Mo at the grain boundaries of MoSi2 (C11b), in which the boundary changes"], "method": "Plane-wave PAW r²SCAN, at a cutoff of 450 eV, with no spin–orbit coupling, zero-point energy or entropy. The periodic cell has 162 sites and one guest for every 0.85 nm² of the boundary, 8.4 Å from its images. Its size is fixed, and its second boundary, whose atoms are held, is 12.9 Å away. The learned potential PET-MAD proposed forms at the boundary from 29 starts. r²SCAN relaxed 4 of those forms, mostly the likeliest to be lowest. The perfect crystal, in a cell of 81 sites, was searched likewise. Throughout, the perfect crystal included, the guest replaces one Mo atom. It may prefer another sort of site, which isn't compared here. A guest beside a vacancy wasn't tried, and a large one may lie lower there. Relaxations ran to 0.015 eV/Å, looser than the program's default, on 4 k-points with a Gaussian smearing of 0.25 eV. Each energy is a single point on 27 k-points, at a smearing of 0.15 eV, with a search for lower electronic states, extrapolated to no smearing. In those the program solves a few k-points and interpolates to the rest, which isn't its default, and the search's trials take a coarser mesh. The other cells' meshes are about as dense. The other methods are such single points on r²SCAN's lowest structures, scaled to their own volume of MoSi2: PBEsol (360 eV, lengths × 0.9978) and RPBE (360 eV, lengths × 1.0101). Neighbours are an element's atoms up to 1.25 times as far as its nearest. A segregation energy is a form's energy less that of the guest's lowest form in the perfect crystal, so a negative one means that the boundary binds it. The perfect crystal's lowest form was also relaxed in r²SCAN in a cell of 432 sites. That changes its lowest energy by -0.04 eV in r²SCAN, -0.04 eV in PBEsol and -0.03 eV in RPBE, and the segregation energies count from there. Whether the guest would dissolve or precipitate isn't tested.", "known_errors": "In our tests on 6 cases in conducting compounds, twice the area moved the lowest segregation energy by 0.03 eV on average (3% of the mean size, and at most 0.05 eV), and the change in the work of separation by 0.02 eV on average (2% of the mean size, and at most 0.03 eV). Harder searches on other potentials found a form over 0.05 eV lower, in the bulk or at the boundary, in 1 of 20 random cases, and on the faces in 1 of 20. The wider cells were of NiAl, RuAl and TiN, the searches were in those, ZrN and TaN, and neither had a silicide or an antisite. In MoSi2 and WSi2 a defect's energy can converge slowly with the cell's size. So a weak binding's sign may differ at a lower coverage. ", "lab_check": "Too few measurements could be compared to pass or fail our segregation energies in conducting compounds. Against the only one, a loosely measured free energy in NiAl, r²SCAN bound the guest too strongly, by 438% of the measured size.", "clean_boundary": {"method": "r²SCAN", "crystal": "C11b", "disorientation_deg": 42.11, "energy_J_m2": 1.551, "excess_volume_A": 0.22, "work_of_separation_J_m2": 3.24, "roomiest_hole_radius_A": 2.23, "roomiest_hole_radius_in_the_bulk_A": 1.73, "repeat_in_coincidence_cells": 1, "found_by": "A search of 886 trials on interatomic potentials, ranked by the learned PET-MAD, varied the grains' slide, the boundary's number of atoms and its repeat, at the crystal's composition. r²SCAN relaxed the lowest candidates, and this is the lowest of those that ended soundly, or the simplest that ties with it."}, "in_the_perfect_crystal": [{"form": "in place of Mo", "r²SCAN": {"site_without_the_guest": {"neighbours": "10 Si at a mean 2.60 Å and 4 Mo at a mean 3.20 Å", "Voronoi_volume_A3": 13.3}, "guest_to_neighbours_A": {"Si": [2.61, 2.61, 2.62, 2.62, 2.62, 2.62, 2.62, 2.62, 2.65, 2.65], "Mo": [3.22, 3.22, 3.23, 3.23]}, "guest_Voronoi_volume_A3": 13.6, "largest_move_of_the_host_A": 0.03, "guest_Bader_charge_e": 0.01}}], "at_the_boundary": [{"form": "in place of Mo, 1.6 Å from the plane", "such_places_per_nm2": 7.03, "r²SCAN": {"site_without_the_guest": {"neighbours": "9 Si at a mean 2.59 Å and 4 Mo at a mean 3.20 Å", "Voronoi_volume_A3": 14.0}, "guest_off_that_site_A": 0.37, "guest_to_neighbours_A": {"Si": [2.44, 2.53, 2.55, 2.55, 2.57, 2.75, 2.76, 2.83, 2.94], "Mo": [2.93, 3.1, 3.3]}, "guest_Voronoi_volume_A3": 14.7, "largest_move_of_the_host_A": 0.46, "guest_Bader_charge_e": -0.06, "segregation_energy_eV": -1.01}}, {"form": "in place of Mo, 2.9 Å from the plane (the tightest site)", "such_places_per_nm2": 7.03, "r²SCAN": {"site_without_the_guest": {"neighbours": "9 Si at a mean 2.59 Å and 4 Mo at a mean 3.21 Å", "Voronoi_volume_A3": 13.7}, "guest_to_neighbours_A": {"Si": [2.41, 2.45, 2.52, 2.54, 2.62, 2.63, 2.65, 2.65, 2.74], "Mo": [2.96, 3.01, 3.41, 3.58]}, "guest_Voronoi_volume_A3": 13.6, "largest_move_of_the_host_A": 0.23, "guest_Bader_charge_e": -0.1, "segregation_energy_eV": -0.63}}, {"form": "in place of Mo, on the plane (the roomiest site)", "such_places_per_nm2": 3.51, "r²SCAN": {"site_without_the_guest": {"neighbours": "10 Si at a mean 2.65 Å and 4 Mo at a mean 3.29 Å", "Voronoi_volume_A3": 14.4}, "guest_off_that_site_A": 0.34, "guest_to_neighbours_A": {"Si": [2.4, 2.45, 2.5, 2.5, 2.64, 2.68, 2.69, 2.86], "Mo": [2.96, 3.4, 3.48, 3.68]}, "guest_Voronoi_volume_A3": 14.5, "largest_move_of_the_host_A": 0.22, "guest_Bader_charge_e": -0.02, "segregation_energy_eV": -0.58}}], "lowest_form": {"segregation_energy_eV": {"r²SCAN": -1.01, "PBEsol": -0.93, "RPBE": -0.94}, "agreement": "The methods agree on the sign. In r²SCAN, PBEsol and RPBE the boundary binds the guest. They span 0.08 eV, or 8% of the largest."}, "cohesion": {"method": "The cell is parted at the weakest cut that was found for the clean boundary (others may be as weak) by 13 Å of vacuum, with a dipole correction, and relaxed. The change in the work of separation is the guest's energy on the faces less that in its lowest form at the boundary (Rice and Wang's measure), so a positive one strengthens it and a negative one embrittles it. This is ideal brittle parting, with no plasticity, and it matters only as far as the guest gathers there. r²SCAN relaxed 1 of the potential's forms on the faces.", "lab_check": "Too few measurements could be compared to pass or fail our changes to cohesion in conducting compounds. r²SCAN had the right sign for 0 of 2 guests that mechanical tests find to strengthen NiAl's boundaries, or for 2 of 2 with the guest left where the cut finds it. No other compound was checked.", "with_the_guest_in_its_lowest_form_on_or_just_under_either_face": {"form": "in place of Mo, 0.7 Å beneath the outermost plane of a face that ends in Mo and Si, though open to the vacuum", "r²SCAN": {"site_without_the_guest": {"neighbours": "7 Si at a mean 2.55 Å and 2 Mo at a mean 3.15 Å"}, "guest_to_neighbours_A": {"Si": [2.37, 2.4, 2.52, 2.54, 2.55, 2.58, 2.67], "Mo": [2.91, 3.07]}, "largest_move_of_the_host_A": 0.09, "guest_Bader_charge_e": -0.22, "change_in_work_function_eV": -0.01, "segregation_energy_eV": -2.82}, "change_in_work_of_separation_eV_per_guest": {"r²SCAN": -1.81, "PBEsol": -1.76, "RPBE": -1.56}, "at_this_coverage": {"r²SCAN": {"J_m2": -0.34, "percent_of_the_clean_work": -10.5}}, "agreement": "The methods agree on the sign. In r²SCAN, PBEsol and RPBE it lowers the work of separation of the boundary. They span 0.25 eV, or 14% of the largest."}, "with_the_guest_left_where_that_cut_finds_it": "the same form"}, "structure": {"about": "The lowest form at the boundary, relaxed in r²SCAN, in Å, from the guest outwards. The boundary is normal to z.", "cell": [[9.307, 3.974, 0.0], [-2.864, 7.948, 0.0], [0.0, 0.0, 25.791]], "atoms": "Cu 0.00 0.00 0.00; Si 0.43 -1.53 -1.85; Si 1.98 1.52 0.37; Si -0.29 -2.51 0.35; Si -1.31 1.70 1.38; Si 0.41 0.98 -2.34; Si 1.66 -0.97 1.96; Si -2.44 -1.23 -0.43; Si -0.32 2.77 -0.45; Mo 2.56 -0.12 -1.41; Si -2.51 1.27 -0.86; Mo -0.38 0.12 3.07; Mo -1.75 -0.38 -2.77; Si 1.76 1.54 2.72; Si -0.37 -2.46 2.73; Mo -3.35 0.33 1.57; Si 2.51 -2.68 -0.87; Si 2.59 2.45 -1.88; Si -1.75 -2.96 -2.29; Mo 3.92 0.28 1.56; Si -1.76 2.17 -3.27; Mo 0.41 -4.09 -1.40; Mo 1.75 -3.67 1.56; Si -3.46 -2.16 1.53; Mo 1.11 -0.66 -4.20; Si -0.39 2.71 3.50; Mo 1.84 4.06 -0.02; Si -2.52 -1.24 3.53; Mo 0.39 3.56 -2.75; Mo -2.47 -3.86 -0.02; Si 3.75 -2.22 1.52; Mo -4.60 -0.12 -1.41; Si -2.56 1.29 3.95; Si 4.71 -1.26 -0.44; Si 4.68 1.28 -0.89; Si -3.52 3.06 1.65; Si 3.27 -1.80 -3.27; Si 3.26 0.74 -3.71; Si 3.65 3.06 1.62; Si 1.10 -3.23 -3.70; Mo 2.49 -0.14 4.44; Si 1.11 1.93 -4.67; Si -1.03 -2.05 -4.66; Si 0.37 -1.53 4.97; Si -1.03 0.49 -5.13; Si -3.89 -1.80 -3.27; Si 2.48 -2.70 3.99; Si -3.91 0.75 -3.70; Mo 1.77 4.09 3.13; Si 0.34 1.01 5.37; Si -5.31 1.51 0.32; Si -4.59 2.46 -1.87; Mo -2.53 -3.85 3.12; Si 4.67 -1.27 3.55; Si 2.55 4.98 -2.29; Mo 0.36 -4.09 4.47; Si 2.52 2.45 4.96; Mo 5.41 -0.39 -2.78; Mo -1.79 -0.38 5.86; Si -5.36 1.51 2.77; Si 4.61 1.28 3.98; Mo 3.25 3.32 -4.20; Mo -1.04 -4.62 -4.20; Si -1.80 -2.96 5.39; Mo -1.03 3.07 -5.59; Mo -4.66 -0.13 4.49; Mo -3.18 -0.90 -5.58; Si 1.82 0.23 -6.52; Si 1.83 -2.30 -6.10; Mo 0.35 3.58 5.87; Si 1.11 4.46 -5.13; Mo 3.98 -0.91 -5.59; Si -1.79 2.18 6.35; Si -3.19 -3.49 -5.13; Si -3.18 1.68 -6.09; Mo -0.33 -1.17 -7.02; Si -4.64 2.46 4.97; Si 3.22 -1.79 6.36; Mo 1.08 -0.65 7.28; Si 3.98 1.67 -6.09; Si -0.33 -3.74 -6.52; Si 3.22 0.74 6.81; Si 1.07 -3.23 6.79; Si -0.32 1.41 -7.50; Si -3.93 -1.79 6.37; Si 2.50 4.98 5.40; Mo 1.82 2.80 -7.02; Si -6.05 1.93 -4.67; Si -3.94 0.75 6.80; Mo 5.36 -0.38 5.88; Si 1.08 1.93 7.75; Si -1.07 -2.04 7.76; Si -1.07 0.49 8.22; Si -2.47 -2.57 -7.50; Si -2.50 -0.04 -7.92; Si -5.34 0.24 -6.52; Mo 3.22 3.32 7.29; Mo -1.07 -4.62 7.29; Si -0.35 3.93 -7.92; Mo 2.52 -1.43 -8.40; Mo -2.47 -5.15 -7.02; Mo -2.49 2.54 -8.40; Si 4.66 -0.04 -7.92; Si 4.69 -2.57 -7.50; Mo -1.07 3.07 8.68; Mo -3.21 -0.90 8.68; Si 2.57 1.14 -8.91; Si 0.42 -2.83 -8.90; Si 0.39 -0.30 -9.36; Si 1.08 4.46 8.22; Si -3.22 -3.48 8.23; Mo 3.95 -0.91 8.69; Si 1.81 -2.30 9.18; Mo -4.63 -1.43 -8.40; Si 1.79 0.24 9.61; Si -3.20 1.67 9.18; Mo 0.39 2.30 -9.79; Mo -1.75 -1.67 -9.79; Si -4.59 1.14 -8.90; Si 3.95 1.67 9.19; Mo -0.35 -1.17 10.10; Si 3.23 5.91 7.76; Si -0.35 -3.74 9.61; Si -1.80 0.91 -10.12; Si 2.53 3.67 -9.36; Si -1.76 -4.28 -9.36; Mo 1.80 2.80 10.11; Si -0.34 1.41 10.59; Si -5.37 0.24 9.61; Si 3.22 -3.06 -10.12; Si -2.48 -2.57 10.59; Si -3.94 -3.06 -10.12; Si -2.52 -0.04 11.02; Mo 5.41 -1.67 -9.79; Si 1.36 0.63 -11.35; Mo 1.17 -1.86 -11.35; Mo -2.49 -5.15 10.11; Si -0.37 3.94 11.01; Mo 2.51 -1.43 11.49; Si -0.78 -3.34 -11.35; Si 4.67 -2.57 10.59; Si -1.44 3.32 -11.35; Si 3.57 -0.65 -11.35; Si -3.59 -0.65 -11.35; Si 4.64 -0.04 11.02; Mo 3.32 2.11 -11.35; Mo -2.50 2.54 11.49; Mo -3.84 2.11 -11.35; Si 2.56 1.14 11.99; Si 0.41 -2.83 11.99; Si 0.39 -0.30 12.45; Mo -4.65 -1.43 11.49; Si -1.80 0.91 -12.58; Si 3.51 4.60 -11.35; Si -4.60 1.14 11.99; Mo 0.39 2.30 12.88; Mo -1.75 -1.67 12.88; Si 2.53 3.67 12.45; Si -1.76 -4.28 12.45; Si 3.22 -3.06 -12.58; Si -3.94 -3.06 -12.58; Mo 5.41 -1.67 12.88"}, "run_times": ["relaxations with the learned potential PET-MAD, which propose the guest's sites, 3 runs (81 to 162 atoms): 52 to 284 s each on 16 vCPUs (AMD EPYC).", "r²SCAN relaxation, 12 runs (81 to 162 atoms): 65 to 1,007 s each on 8 vCPUs (AMD EPYC, Intel Xeon).", "r²SCAN single point, with a search for lower electronic states, in the DFT code, 4 runs (81 atoms): 231 to 467 s each on 8 vCPUs (AMD EPYC, Intel Xeon).", "PBEsol stresses of the perfect crystal, for its lattice, in the DFT code (3 atoms): 20 s on 16 vCPUs (AMD EPYC).", "PBEsol single point, with a search for lower electronic states, in the DFT code, 4 runs (81 atoms): 82 to 170 s each on 8 vCPUs (AMD EPYC).", "RPBE stresses of the perfect crystal, for its lattice, in the DFT code (3 atoms): 19 s on 16 vCPUs (AMD EPYC).", "RPBE single point, with a search for lower electronic states, in the DFT code, 4 runs (81 atoms): 97 to 135 s each on 8 vCPUs (AMD EPYC).", "r²SCAN single point, with a search for lower electronic states, in the DFT code, 2 runs (162 atoms): 27 to 47 s each on one H200.", "r²SCAN single point, with a search for lower electronic states, in the DFT code, 4 runs (162 atoms): 373 to 956 s each on 16 vCPUs (AMD EPYC, Intel Xeon).", "PBEsol single point, with a search for lower electronic states, in the DFT code, 4 runs (162 atoms): 416 to 680 s each on 16 vCPUs (Intel Xeon).", "RPBE single point, with a search for lower electronic states, in the DFT code, 4 runs (162 atoms): 386 to 823 s each on 16 vCPUs (Intel Xeon).", "rev-vdW-DF2 stresses of the perfect crystal, for its lattice, in the DFT code (3 atoms): 36 s on 16 vCPUs (Intel Xeon).", "rev-vdW-DF2 single point, with a search for lower electronic states, in the DFT code, 2 runs (81 atoms): 104 to 126 s each on 8 vCPUs (AMD EPYC).", "r²SCAN relaxation (432 atoms): 20 s on one H100.", "r²SCAN single point, with a search for lower electronic states, in the DFT code, 2 runs (432 atoms): 64 to 69 s each on one H100.", "PBEsol single point, with a search for lower electronic states, in the DFT code, 2 runs (432 atoms): 31 to 38 s each on one H100.", "RPBE single point, with a search for lower electronic states, in the DFT code, 2 runs (432 atoms): 32 to 33 s each on one H100.", "rev-vdW-DF2 single point, with a search for lower electronic states, in the DFT code, 2 runs (432 atoms): 35 to 36 s each on one H100."]}